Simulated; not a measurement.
{"property": "binding energies and charge levels of a defect pair", "host": "polar orthorhombic HfO₂", "formula": "HfO2", "space_group": "Pca2_1", "defect": "Mg on a site of Hf next to Si on a site of Hf", "symbol": "Mg_Hf–Si_Hf", "method": "The defects' values and the gaps are calculated by DFT, and not measured. The main ones are the hybrid HSE06's, with PBE0's and r²SCAN's beside them where those were obtained. The program is the DFT code, a plane-wave PAW code, at 420 eV, with one mean-value k-point in each supercell. In every functional the cell is held at r²SCAN's lattice, and the host's sites and the distances between them are r²SCAN's. At each charge r²SCAN relaxed many starts in the small cell (sites, bonds made or broken, spins and random moves), and the best of those in the main cell. HSE06 then relaxed the best few at the charges that might be stable, with further starts where a carrier might settle on one atom. PBE0, whose gap is wider, relaxed HSE06's lowest states again. Charged cells have Kumagai and Oba's correction (Phys. Rev. B 89, 195205), by our own code, with the static permittivity. Band edges are the perfect crystal's in the same functional, a hybrid's from a coarse mesh plus r²SCAN's change to a fine one, and they aren't shifted to the measured gap. As a check of the size, r²SCAN's lowest structures were relaxed again in the large cell. There is no spin–orbit coupling, dispersion term or vibrational energy. Each run's spin is collinear and fixed. Open shells with no net spin were tried only on dangling bonds in a covalent crystal, or where some moments had turned over by themselves. Holes on separate anions were mostly tried only with parallel spins, so their net spin is undecided.", "known_error": "Against 60 measured levels of pairs, most of them in Si and none a deep one in an oxide, this method's HSE06 missed by 0.09 eV on average and by at most 0.42, so close levels or spins may be in the wrong order, and 14 of the 60 came out metastable or at or beyond a band's edge. Against 18 measured binding energies HSE06 missed by 0.21 eV on average and by at most 0.74, nearly always binding too strongly. Other functionals' values weren't checked against measurements. Levels in wide-gap oxides and nitrides are probably less sure, since they move with the share of exact exchange. The large cell moved about 95% of r²SCAN's levels and bindings by 0.09 eV or less, though it tends to move a layered host's further. Searching 61 defects again, with three times the random moves, found a lower state in HSE06 for 5 of them, by 0.2 to 0.5 eV, and at 7 of 183 stable charges.", "definitions": "The two parts are nearest neighbours of their kinds of site, and an interstitial lies beside its partner or on an atom beside it. A binding energy is the separate parts' energy less the pair's, so it's positive where they attract. At a fixed charge the parts share it in the cheapest way that their counted states allow, which may leave a hole (h⁺) or an electron (e⁻) to the crystal. At a given Fermi level each has its own stable charge, and electrons come and go at that level. A neutral defect is the lowest of its neutral state and its charged ones with their carriers given to the crystal, at the band's edge or self-trapped. Each charge has the lowest sites, shape and spin that were found for it, so a level may join states on unlike sites. Levels are thermodynamic. Stable charges, structures and unlabelled values are HSE06's. A level at or just beyond an edge is of a localised state, and may lie inside the real gap, above all where HSE06's is too narrow. Another functional's values are for the same charges, from its own valence band, and may lie outside its own gap. They're left out where no such state was obtained in it, or its lowest isn't counted. A state isn't counted if a carrier has over 30% of its weight spread on the far half of the atoms, so shallow, hydrogen-like levels are missing, and such a donor or acceptor shows as charged across the gap. Nor is one in which the host breaks down at an extreme charge, by joining its anions with more holes than the parts bring or by further atoms leaving their sites, though most that have a milder charge's shape do count, as do most pairs with v_O at +2. Such states weren't searched in full. A state's energy is its cell's less the perfect cell's, with its electrons exchanged at the valence band's top and no reservoir for its atoms. Its nearest atoms are in Å from its middle. An atom's moment is the spin in its share of the cell, which can be a neighbour's dangling bond's. A small v is a vacancy.", "notes_with_values_in_HSE06_unless_they_name_another_method": ["At charges of +5 and above the search is much less sure in this polar host. In HSE06, like defects in polar HfO₂ and Hf₀.₅Zr₀.₅O₂ differed there by up to 2 eV.", "Some of these results are doubtful; see the notes after them."], "band_gap_eV": {"HSE06": 6.08, "PBE0": 6.85, "r2SCAN": 4.94}, "binding_energies": {"at_fixed_charge": [{"reaction": "Mg_Hf(0) + Si_Hf(0) → Mg_Hf–Si_Hf(0)", "binding_eV": {"HSE06": 1.66, "PBE0": 1.68, "r2SCAN": 1.61, "r2SCAN_in_the_large_cell": 1.55}}, {"reaction": "Mg_Hf(-2) + Si_Hf(0) → Mg_Hf–Si_Hf(-2)", "binding_eV": {"HSE06": 0.35, "PBE0": 0.36, "r2SCAN": 0.35, "r2SCAN_in_the_large_cell": 0.4}}, {"reaction": "Mg_Hf(-2) + Si_Hf(-1) → Mg_Hf–Si_Hf(-3)", "binding_eV": {"HSE06": 0.18, "PBE0": 0.18, "r2SCAN": 0.17, "r2SCAN_in_the_large_cell": 0.11}}, {"reaction": "Mg_Hf(-2) + Si_Hf(-2) → Mg_Hf–Si_Hf(-4)", "binding_eV": {"HSE06": -0.26, "PBE0": -0.25, "r2SCAN": -0.24, "r2SCAN_in_the_large_cell": -0.31}}], "by_fermi_level_in_HSE06": [{"fermi_level": "the host's own trapped hole's", "reaction": "Mg_Hf(+1) + Si_Hf(+1) + 2 e⁻ → Mg_Hf–Si_Hf(0)", "doubt": "Undecided, since in HSE06 it would move by -0.7 eV with the rearranged states that aren't counted.", "binding_eV": {"HSE06": 0.53}}, {"fermi_level": "mid-gap", "reaction": "Mg_Hf(-2) + Si_Hf(0) → Mg_Hf–Si_Hf(-2)", "binding_eV": {"HSE06": 0.35}}, {"fermi_level": "the conduction band's bottom", "reaction": "Mg_Hf(-2) + Si_Hf(-2) → Mg_Hf–Si_Hf(-4)", "binding_eV": {"HSE06": -0.26}}], "between_neutral_defects_in_HSE06": {"binding_eV": {"HSE06": 1.66}, "with_their_carriers_in_the_crystal": []}}, "stable_charges_in_HSE06": [0, -2, -3, -4], "charge_transition_levels": [{"transition": "(0/-2)", "above_valence_band_eV": {"HSE06": 1.79, "PBE0": 2.18, "r2SCAN": 0.92, "r2SCAN_in_the_large_cell": 0.86}, "below_conduction_band_in_HSE06_eV": 4.29}, {"transition": "(-2/-3)", "above_valence_band_eV": {"HSE06": 5.14, "PBE0": 5.53, "r2SCAN": 4.29, "r2SCAN_in_the_large_cell": 4.41}, "below_conduction_band_in_HSE06_eV": 0.94}, {"transition": "(-3/-4)", "above_valence_band_eV": {"HSE06": 5.5, "PBE0": 5.9, "r2SCAN": 4.78, "r2SCAN_in_the_large_cell": 4.8}, "below_conduction_band_in_HSE06_eV": 0.59}], "levels_of_metastable_charges_between": [{"transition": "(0/-1)", "above_valence_band_eV": {"HSE06": 2.18, "r2SCAN": 1.17}, "below_conduction_band_in_HSE06_eV": 3.91}, {"transition": "(-1/-2)", "above_valence_band_eV": {"HSE06": 1.4, "r2SCAN": 0.66}, "below_conduction_band_in_HSE06_eV": 4.68}], "parts_alone": {"Mg_Hf": {"stable_charges_in_HSE06": [1, 0, -2], "charge_transition_levels": [{"transition": "(+1/0)", "above_valence_band_eV": {"HSE06": 0.76, "PBE0": 1.15, "r2SCAN": 0.08, "r2SCAN_in_the_large_cell": 0.05}, "below_conduction_band_in_HSE06_eV": 5.32}, {"transition": "(0/-2)", "above_valence_band_eV": {"HSE06": 1.14, "PBE0": 1.52, "r2SCAN": 0.28, "r2SCAN_in_the_large_cell": 0.28}, "below_conduction_band_in_HSE06_eV": 4.95}], "levels_of_metastable_charges_between": [{"transition": "(0/-1)", "above_valence_band_eV": {"HSE06": 1.17, "PBE0": 1.55, "r2SCAN": 0.16, "r2SCAN_in_the_large_cell": 0.16}, "below_conduction_band_in_HSE06_eV": 4.91}, {"transition": "(-1/-2)", "above_valence_band_eV": {"HSE06": 1.1, "PBE0": 1.49, "r2SCAN": 0.41, "r2SCAN_in_the_large_cell": 0.4}, "below_conduction_band_in_HSE06_eV": 4.98}]}, "Si_Hf": {"stable_charges_in_HSE06": [1, 0, -1, -2], "charge_transition_levels": [{"transition": "(+1/0)", "above_valence_band_eV": {"HSE06": 0.97, "PBE0": 1.36, "r2SCAN": 0.28, "r2SCAN_in_the_large_cell": 0.29}, "below_conduction_band_in_HSE06_eV": 5.11}, {"transition": "(0/-1)", "above_valence_band_eV": {"HSE06": 4.96, "PBE0": 5.35, "r2SCAN": 4.11, "r2SCAN_in_the_large_cell": 4.12}, "below_conduction_band_in_HSE06_eV": 1.12}, {"transition": "(-1/-2)", "above_valence_band_eV": {"HSE06": 5.06, "PBE0": 5.46, "r2SCAN": 4.37, "r2SCAN_in_the_large_cell": 4.38}, "below_conduction_band_in_HSE06_eV": 1.02}]}}, "states": [{"method": "HSE06", "charge": 0, "stable_for_fermi_levels_eV": [0.0, 1.79], "net_spin_μB": 0, "structure": "One Mg lies 0.32 Å from a 7-fold site of Hf, with 7 O at 1.95 to 2.45 Å. One O lies between the sites, with 1 O at 1.45 Å, 1 Mg at 1.95 Å and 1 Hf at 2.14 Å. One Si lies on a 7-fold site of Hf, with 4 O at 1.67 to 1.70 Å. A 3-fold site of O is empty, 2.30 Å from the Mg, 1.08 Å from the O and 2.25 Å from the Si.", "energy_eV": {"HSE06": 28893.7}, "of_which_Kumagai_Oba_correction_eV": 0, "nearest_atoms": ["Mg -0.86 1.59 0.50", "O -1.03 -0.05 -0.55", "Si 1.89 -1.19 0.46", "O -2.47 0.12 -0.62", "O 2.55 0.11 -0.35", "O 0.97 -2.00 -0.70", "O 1.17 -0.39 1.76", "O 2.96 -2.20 1.31", "O 0.56 2.37 1.60", "O -2.12 2.77 1.60", "Hf -0.59 -1.29 -2.24", "O -1.45 0.35 2.18", "O -1.98 2.69 -1.01", "O 0.77 2.35 -0.99", "O 0.40 -2.83 1.67", "O -1.81 -2.46 -0.96", "O -1.48 0.32 -3.12", "O 3.57 -2.52 -1.12", "O 1.13 -0.30 -2.97", "O 3.81 0.35 2.11"], "next_state_found": {"method": "HSE06", "higher_by_eV": {"HSE06": 0.19}, "net_spin_μB": 0, "structure": "One Mg lies 0.30 Å from a 7-fold site of Hf, with 7 O at 1.96 to 2.43 Å. One Si lies 0.72 Å from a 7-fold site of Hf, with 4 O at 1.62 to 1.69 Å. One O lies between the sites, with 1 O at 1.45 Å, 1 Mg at 1.96 Å and 1 Hf at 2.15 Å. A 3-fold site of O is empty, 2.29 Å from the Mg, 2.63 Å from the Si and 1.03 Å from the O."}}, {"method": "HSE06", "charge": -1, "stable_for_fermi_levels_eV": null, "net_spin_μB": 1, "structure": "One Mg lies on a 7-fold site of Hf, with 6 O at 2.02 to 2.39 Å. One Si lies 0.43 Å from a 7-fold site of Hf, with 6 O at 1.75 to 1.89 Å. Those two atoms are 4.12 Å apart. Its largest moments, in μB, are 0.73 on O and 0.24 on O.", "energy_eV": {"HSE06": 28895.878}, "of_which_Kumagai_Oba_correction_eV": 0.506}, {"method": "HSE06", "charge": -2, "stable_for_fermi_levels_eV": [1.79, 5.14], "net_spin_μB": 0, "structure": "One Mg lies 0.30 Å from a 7-fold site of Hf, with 6 O at 2.01 to 2.48 Å. One Si lies 0.60 Å from a 7-fold site of Hf, with 5 O at 1.68 to 1.93 Å. Those two atoms are 3.58 Å apart.", "energy_eV": {"HSE06": 28897.283}, "of_which_Kumagai_Oba_correction_eV": 1.133, "nearest_atoms": ["Mg 0.24 -1.09 -1.40", "Si -0.24 1.09 1.40", "O -0.63 0.37 2.87", "O 0.70 -0.05 0.60", "O -1.68 0.56 0.45", "O 1.07 2.18 2.01", "O -1.31 2.55 2.06", "O -0.69 0.42 -2.34", "O -1.20 -2.20 -0.36", "O 1.96 -0.25 -2.33", "O 1.44 -2.52 -0.31", "O 1.33 -2.73 -2.91", "O -1.46 -2.39 -2.96", "O -1.30 2.95 -0.47"], "next_state_found": {"method": "HSE06", "higher_by_eV": {"HSE06": 0.03}, "net_spin_μB": 0, "structure": "One Mg lies on a 7-fold site of Hf, with 7 O at 2.07 to 2.43 Å. One Si lies 0.58 Å from a 7-fold site of Hf, with 4 O at 1.67 to 1.74 Å. Those two atoms are 3.39 Å apart."}}, {"method": "HSE06", "charge": -3, "stable_for_fermi_levels_eV": [5.14, 5.5], "net_spin_μB": 1, "structure": "One Mg lies on a 7-fold site of Hf, with 7 O at 2.10 to 2.55 Å. One Si lies 0.69 Å from a 7-fold site of Hf, with 3 O at 1.66 to 1.69 Å. Those two atoms are 3.19 Å apart. Its largest moments, in μB, are 0.60 on Si.", "energy_eV": {"HSE06": 28902.423}, "of_which_Kumagai_Oba_correction_eV": 1.86, "nearest_atoms": ["Mg 1.23 -1.02 0.03", "Si -1.23 1.02 -0.03", "O 0.21 0.63 -0.78", "O -2.26 -0.12 -0.69", "O -0.96 0.60 1.59", "O 1.69 -0.01 1.82", "O 2.90 -0.03 -0.82", "O -0.28 -2.03 1.15", "O 2.38 -2.43 1.19", "O 2.23 -2.47 -1.38", "O -0.53 -2.14 -1.45", "O -0.20 3.06 1.23", "O -3.00 2.66 1.20", "O -0.25 3.21 -1.49"], "next_state_found": {"method": "HSE06", "higher_by_eV": {"HSE06": 0.17}, "net_spin_μB": 1, "structure": "One Mg lies on a 7-fold site of Hf, with 7 O at 2.05 to 2.47 Å. One Si lies 0.62 Å from a 7-fold site of Hf, with 3 O at 1.64 to 1.71 Å. Those two atoms are 3.32 Å apart. Its largest moments, in μB, are 0.59 on Si."}}, {"method": "HSE06", "charge": -4, "stable_for_fermi_levels_eV": [5.5, 6.08], "net_spin_μB": 0, "structure": "One Mg lies on a 7-fold site of Hf, with 7 O at 2.04 to 2.59 Å. One Si lies 0.56 Å from a 7-fold site of Hf, with 3 O at 1.75 to 1.85 Å. Those two atoms are 3.29 Å apart.", "energy_eV": {"HSE06": 28907.919}, "of_which_Kumagai_Oba_correction_eV": 2.804, "nearest_atoms": ["Mg -1.26 1.06 0.10", "Si 1.26 -1.06 -0.10", "O -0.27 -0.52 -0.76", "O 2.19 0.34 -0.61", "O 0.89 -0.55 1.64", "O -1.74 0.07 1.88", "O 0.23 2.11 1.19", "O -2.97 0.11 -0.75", "O -2.42 2.50 1.25", "O -2.28 2.53 -1.32", "O 0.48 2.24 -1.41", "O 0.13 -3.07 1.31", "O 3.01 -2.65 1.30", "O 0.08 -3.27 -1.48"], "next_state_found": {"method": "HSE06", "higher_by_eV": {"HSE06": 0.08}, "net_spin_μB": 0, "structure": "One Mg lies on a 7-fold site of Hf, with 7 O at 2.05 to 2.46 Å. One Si lies 0.53 Å from a 7-fold site of Hf, with 3 O at 1.70 to 1.85 Å. Those two atoms are 3.24 Å apart."}}], "search": {"charges_tried": [-8, -7, -6, -5, -4, -3, -2, -1, 0, 1], "r2SCAN_relaxations_in_the_small_cell": 591, "r2SCAN_relaxations_in_the_main_cell": 78, "HSE06_relaxations": 56}, "host_crystal": {"lattice": "relaxed in r²SCAN", "primitive_cell_Å": ["0.0000 5.0304 0.0000", "0.0000 0.0000 5.0591", "5.2463 0.0000 0.0000"], "atoms_Å": ["Hf 0.1704 1.1720 0.0018", "Hf 5.0759 3.8585 2.5313", "Hf 2.4527 1.1720 2.5313", "Hf 2.7936 3.8585 0.0018", "O 0.6975 2.1630 1.8247", "O 4.5489 2.8675 4.3542", "O 1.9257 2.1630 4.3542", "O 3.3206 2.8675 1.8247", "O 1.2181 4.8348 3.7957", "O 4.0283 0.1956 1.2662", "O 1.4051 4.8348 1.2662", "O 3.8412 0.1956 3.7957"], "static_permittivity_in_r2SCAN_xx_yy_zz": [19.2, 23.7, 22.0], "supercells": {"small": {"atoms": 96, "nearest_image_Å": 10.5}, "main": {"atoms": 144, "nearest_image_Å": 12.4, "matrix": [[-2, 1, -1], [1, -2, -1], [-1, -2, 1]], "k_point": [0.188, 0.187, -0.25]}, "large": {"atoms": 312, "nearest_image_Å": 16}}}, "notes_on_the_results": {"notes_with_values_in_HSE06_unless_they_name_another_method": ["In HSE06 this host's cell holds several electrons about 0.5 eV under the conduction band even around isovalent Zr, so a level within 0.7 eV of that band may be partly the host's own.", "Mg_Hf–Si_Hf(0) has more of the host's atoms off their sites than at -2, so its further carriers may be held by the rearranged host as much as by the defect.", "Mg_Hf–Si_Hf(-4) has more electrons than such parts usually hold, near the conduction band, so some may be the host's own.", "Mg_Hf–Si_Hf(-4) has a charge correction of 2.8 eV, so its energy is less sure.", "As the cell gives it, Mg_Hf–Si_Hf would also take the charge -6 within 0.7 eV of the conduction band. That isn't counted, as those electrons may be the host's own, and so may those of any level as near to that band.", "Mg_Hf–Si_Hf(+1) has a state in which atoms of the host have joined or left their sites to take the further holes, which isn't counted. It would lie under the less positive charges for a Fermi level below 0.86 eV.", "Mg_Hf(+1) has more bonds between the host's anions than at -2, so its further holes may be held by the rearranged host as much as by the defect.", "Mg_Hf(0) has more of the host's atoms off their sites than at -2, so its further carriers may be held by the rearranged host as much as by the defect.", "As the cell gives it, Mg_Hf would also take the charge -4 and -6 within 0.7 eV of the conduction band. That isn't counted, as those electrons may be the host's own, and so may those of any level as near to that band.", "Mg_Hf(+1) has a state in which atoms of the host have joined or left their sites to take the further holes, which isn't counted. It would lie under the less positive charges for a Fermi level below 0.99 eV. The state that is given lies 0.23 eV above it.", "Mg_Hf(+2) has a state in which atoms of the host have joined or left their sites to take the further holes, which isn't counted. It would lie under the less positive charges for a Fermi level below 1.16 eV.", "As the cell gives it, Si_Hf would also take the charge -4, -6 and -8 within 0.7 eV of the conduction band. That isn't counted, as those electrons may be the host's own, and so may those of any level as near to that band.", "Si_Hf(-8) has a state in which atoms of the host have left their sites, which isn't counted, whether the host or a guest holds the further electrons. It would lie under the more positive charges for a Fermi level above 5.80 eV.", "Si_Hf(-7) has a state in which atoms of the host have left their sites, which isn't counted, whether the host or a guest holds the further electrons. It would lie under the more positive charges for a Fermi level above 5.89 eV.", "Si_Hf(-5) has a state in which atoms of the host have left their sites, which isn't counted, whether the host or a guest holds the further electrons. It would lie under the more positive charges for a Fermi level above 5.77 eV.", "Si_Hf(-4) has a state in which atoms of the host have left their sites, which isn't counted, whether the host or a guest holds the further electrons. It would lie under the more positive charges for a Fermi level above 5.66 eV.", "Si_Hf(-3) has a state in which atoms of the host have left their sites, which isn't counted, whether the host or a guest holds the further electrons. It would lie under the more positive charges for a Fermi level above 5.55 eV.", "In HSE06 the host traps a hole by itself, 0.30 eV from the band's edge, so a further one that a defect holds no more than 0.05 eV deeper isn't counted."]}, "run_times": ["search of many r²SCAN relaxations, four at a time, in the small cell, 13 runs (96 atoms): 1,475 to 4,102 s each on 16 vCPUs (AMD EPYC).", "r²SCAN relaxation, in the main cell, 79 runs: 77 to 846 s each on 8 vCPUs (AMD EPYC, Intel Xeon).", "HSE06 band edges, in the primitive cell (12 atoms): 27 s on 32 vCPUs (AMD EPYC).", "r²SCAN band edges, in the primitive cell, 2 runs (12 atoms): 8 to 29 s each on 32 vCPUs (AMD EPYC).", "HSE06 relaxation, in the main cell, 57 runs: 7 to 28 s each on one H100.", "r²SCAN relaxation, in the large cell, 6 runs: 5 to 12 s each on one H100.", "PBE0 relaxation, in the main cell, 6 runs: 6 to 9 s each on one H100.", "PBE0 band edges, in the primitive cell (12 atoms): 25 s on 32 vCPUs (AMD EPYC)."]}